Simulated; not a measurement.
{"formula": "Si3N4", "space_group": "P31c", "property": "point defect", "of": {"defect": "C on N's site", "site": ["N", "2a", 0, 0, 0.2927]}, "method": {"name": "r²SCAN supercell at one k-point, searched from several starting structures in PBEsol, corrected for its size, and set against HSE06's band edges, with the energies of the states that are stable or nearly so from a larger supercell of 168 atoms", "program": "VASP 6.6.1, with our DFT code for the band edges and the permittivity, and pydefect 0.10.1 for the correction", "known_error": "Twenty-four acceptors' levels were 0.26 eV from measured ones on average, and mostly too deep; formation energies were 0.5 eV off for Schottky and Frenkel pairs, nearly all in halides, and a like calculation of neutral oxygen vacancies was 0.8 eV off; those tests had no larger supercell, with which 21 acceptors' error fell from 0.22 to 0.16 eV."}, "notes": ["Only the nearest neighbours are listed, so longer bonds may be left out. An element's sites are numbered in the order in which the structure lists them. HSE06 often makes so wide a gap too narrow, by a few tenths of an eV or, in the widest, by over 2 eV, so levels may lie further from one edge or both than is given, and one just inside the true gap may be missed. The edges' error also passes into the formation energies of charged states, and of those with a shallow or localised carrier.", "The remaining notes are on the crystal's structure and ground state.", "The gap in r²SCAN is typically 20 to 30% too narrow, by our tests."], "caution": "Some of these results are doubtful; see the notes after them.", "structure": {"cell": {"a": 7.752, "c": 5.62}, "sites": [["Si", "6c", 0.082, 0.5125, 0], ["Si", "6c", 0.0863, 0.8329, 0.2921], ["N", "2a", 0, 0, 0.2927], ["N", "2b", "1/3", "2/3", 0.9444], ["N", "6c", 0.0034, 0.6852, 0.0386], ["N", "6c", 0.0455, 0.3902, 0.2727]], "relaxed_in": "r²SCAN", "starting_structure": "a calculated one from the Materials Project"}, "values": {"host_band_gap_eV": 6.13, "stable_charges": [1, 0, -1], "transition_levels": [{"charges": "+1/0", "above_valence_band_eV": 1.28, "below_conduction_band_eV": 4.85}, {"charges": "0/-1", "above_valence_band_eV": 2.72, "below_conduction_band_eV": 3.41}], "formation_energy_with_fermi_level_at_valence_band_top_eV": {"+1": 0.33, "0": 1.61, "-1": 4.33}, "formation_energy_with_fermi_level_in_mid_gap_eV": 1.27, "growth_for_these_energies": {"favours_the_defect": "most", "chemical_potentials_from_elements_at_0_K_eV": {"C": 0.0, "N": -1.79}, "in_equilibrium_with": ["elemental C", "solid SiC from the Materials Project"]}, "unpaired_electrons": {"+1": 0, "0": 1, "-1": 0}, "capture_of_a_carrier": {"charge_before": 0, "captures": "electron", "zero_phonon_line_eV": 3.41, "relaxation_energy_eV": 0.82, "mean_phonon_energy_meV": 92, "huang_rhys_factor": 8.9, "classical_barrier_to_nonradiative_capture_eV": 2.05, "emission_peak_if_radiative_eV": 2.59, "emission_width_at_300_K_eV": 0.66}}, "ground_state": {"method": "r²SCAN", "program": "our DFT code", "energy_above_hull_meV_per_atom": 0, "magnetic_order": "none"}, "notes_on_the_results": {"notes": ["Charges from +1 to −1 were calculated, in a supercell of 84 atoms whose images lie 9.6 Å apart. There, at one mean-value k-point, away from Γ, VASP relaxed 46 defect structures with PBEsol, and then, with r²SCAN, the best at each charge that the defect held. A relaxation stops, often at its first step in the second functional, once it is predicted to gain under 4 meV more in the first or 8 meV in the second, and that gain is counted. One that runs out of steps may have up to 50 meV left. The size correction (after Kumagai and Oba) uses a static permittivity of 7.6 to 7.8 by axis. Each of three sites of N had its own search through the charges. The numbers here are for the site N1, on which the defect costs least in r²SCAN, to within 0.05 eV, at a charge of 0. Of the four sites that N has, only three were calculated.", "Aligned by the mean electrostatic potential, HSE06's valence-band top lies 0.70 eV below r²SCAN's, and its conduction-band bottom 0.10 eV above r²SCAN's, whose gap is 5.33 eV with the supercell's settings. Unless it is said below, a deep level stays put while those edges move, so its depth changes by that edge's shift.", "With r²SCAN, VASP also relaxed the states that are stable or nearly so in a larger supercell, of 168 atoms whose images lie 13.4 Å apart, and corrected them likewise. That changed their energies by +0.11 eV at +1, +0.01 eV at 0 and +0.01 eV at −1. The results include those changes, while the structures, the relaxation that follows a capture and any other state's energy are the first cell's. Counting from the valence-band top, the first cell alone gave (+1/0) at 1.38 eV; (0/−1) at 2.72 eV.", "At a charge of −1, it has 3 Si at 1.74 Å, where N had 3 Si at 1.73 Å. At a charge of 0, with one unpaired electron and 61% of the atoms' spin on one C, it has 3 Si at 1.80 Å, where N had 3 Si at 1.73 Å. At a charge of +1, it has 1 N at 1.65 Å and 3 Si at 1.90 Å, where N had 3 Si at 1.73 Å, and lies 0.6 Å off the site.", "At a charge of 0 the defect can capture an electron from the conduction-band bottom, which frees 3.41 eV. The atoms then move, by 1.0 amu^½ Å in mass-weighted distance, and give 0.82 eV to phonons, so the emission peaks at 2.59 eV. Of that relaxation, 0.24 eV is the correction for the cell's size, mostly for the ions' polarisation beyond it. The motion and its forces are only those within the cell. By the forces that set off that motion, the phonons' mean energy is 92 meV, and so the Huang–Rhys factor is 8.9. That makes the band 0.65 eV wide at half its height in the cold, and 0.66 eV at 300 K. The two states' parabolas cross 2.0 eV up, which is the classical barrier to capture without light. Any error in HSE06's gap passes into these energies. Stiff modes rule the phonons' mean energy, so the Huang–Rhys factor is a lower bound. The electron is taken from its band's edge, though by this method it first traps itself in this crystal, by 0.36 eV, which would lower the zero-phonon line by as much. In our tests in GaN, this method's emission peaks were 0.15 to 0.9 eV too low.", "The levels on the other sites are only for information, and are from r²SCAN's energies in the first supercell, counted from HSE06's valence-band top. On N4 it costs 0.16 eV less in mid-gap, and has (+1/0) at 0.10 eV; (0/−1) at 2.28 eV. On N3 it costs 0.04 eV less in mid-gap, and has (+1/0) at 0.17 eV; (0/−1) at 2.26 eV.", "N₂ is taken as no richer than at 1000 K and 1 bar, and all else is at 0 K. With the Fermi level less than 1.80 eV below the conduction-band bottom its energy is below zero, so it would form until it had pushed the Fermi level back.", "Another form of this crystal is 3 meV per atom lower, so this one may be unstable to a distortion that this supercell can't hold."]}, "run_times": {"this_property": ["Our DFT code, r²SCAN single point (28 atoms, 36 k-points): 8 s on 4 vCPUs (AMD EPYC).", "Our DFT code, HSE06 single point with band energies (28 atoms, 24 k-points, bands at 1 k-point): 51 s on 16 vCPUs (AMD EPYC).", "Our DFT code, r²SCAN single point with band energies (28 atoms, 80 k-points, bands at 4 k-points): 10 s on 4 vCPUs (AMD EPYC).", "Our DFT code, r²SCAN DFPT Γ-point phonons, permittivity and Born charges with their ground state (28 atoms, 36 k-points, 36-point k-mesh for the density and further k-points of its own for the field's response): 52 s on 16 vCPUs (AMD EPYC).", "pydefect, finite-size charge corrections, 49 runs: 1 to 3 s each on 4 vCPUs, summing to 97 s.", "Its runs, timed or not, include those on the perfect crystal, and any on an element, but not those behind its hull of competing phases."]}}